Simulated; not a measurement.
{"formula": "Sr3Pa2PuAs6", "space_group": "C2/m", "property": "orbital make-up of the electronic states", "method": {"name": "r²SCAN+rVV10, with Löwdin's projections of the states", "program": "our DFT code", "known_error": "In our tests on 61 crystals, our DFT code and VASP agreed within 0.05 eV on a centre and 1 point on a share nine times in ten, but another choice of orbitals often changes a share by 10 to 60% of itself, and typically moves a centre by 0.1 eV, or by 0.3 for an early metal's d and 0.7 for a metal's p."}, "notes": ["Our DFT code projects the states on free atoms' orbitals, made orthogonal by Löwdin's method, and our own script averages over energy, so counts and shares are approximate.", "A shell's centre is the mean energy of the middle 80% of its filled states, over all its element's atoms, and its marks are the means around their 10% and 90% points. Its count includes its share of the bonds, so a formally empty shell has one too.", "Energies are from the Fermi level, and states are counted down to −12 eV, or −17 for Pa 6d, Pu 6d, As 4s and As 4p. A shell may have gaps between its marks, so its centre is a mean and needn't be a level. Weight in a distant band can pull a mark far out, and the centre too.", "In reality the 5f states of Pa and Pu are much changed by spin–orbit coupling and by correlation, which are left out, so their figures are only a rough guide.", "Densities of states are of both spins, and are converged to about 5%, except beside narrow peaks and in dips. Those at the Fermi level are averaged over about 0.1 eV, so beside a steep edge they take in its tail.", "The rest of the states lies in shells that aren't named, such as most elements' outer s, or in no orbital, as between the atoms. Most metals' empty p shells aren't projected on, so their neighbours' counts and shares take in part of that weight.", "The empty d shell of Sr is projected on for the shares, and not for the counts.", "The d shells of Sr, Pa and Pu are wide enough to take in part of the neighbours' states, so their weight in the filled states and at the Fermi level can be too high.", "The remaining notes are on the crystal's structure and ground state.", "Few compounds of Pa have been made, so a missing competing phase is likelier than usual.", "A partly filled 5f shell has several states in r²SCAN, and a calculation can end in one that is up to 0.1 eV per atom above the lowest, with another gap and another ranking of the magnetic orders. In our tests, r²SCAN's volumes for metals with moments on uranium, plutonium or americium ran from 6% too small to 15% too large.", "r²SCAN+rVV10 can give a metal moments that are too large, or that the real one lacks, and can choose the wrong order."], "caution": "The crystal's structure or ground state is in some doubt; see the notes after the results.", "values": {"filled_shells": {"Pa 6d": {"electrons_per_atom": 2.8, "centre_eV": null, "lower_mark_eV": null, "upper_mark_eV": -1.9}, "Pa 5f": {"electrons_per_atom": 1.6, "centre_eV": -1.46, "lower_mark_eV": -3.2, "upper_mark_eV": -0.1}, "Pu 6d": {"electrons_per_atom": 2.2, "centre_eV": null, "lower_mark_eV": null, "upper_mark_eV": -1.6}, "Pu 5f": {"electrons_per_atom": 5.3, "centre_eV": -1.2, "lower_mark_eV": -2.2, "upper_mark_eV": -0.7}, "As 4s": {"electrons_per_atom": 1.5, "centre_eV": -10.41, "lower_mark_eV": -10.9, "upper_mark_eV": -9.5}, "As 4p": {"electrons_per_atom": 4.0, "centre_eV": -2.41, "lower_mark_eV": -3.7, "upper_mark_eV": -1.5}}, "states_at_the_fermi_level_per_eV_per_atom": 0.59, "mean_states_per_eV_per_atom_in_ranges_from_the_fermi_level": {"−1.5 to 0 eV": 0.46, "−0.3 to 0 eV": 0.27, "0 to 0.3 eV": 0.98, "0 to 1.5 eV": 1.69}, "shares_at_the_fermi_level_percent": {"Pa 5f": 65, "Pu 5f": 10, "Sr 4d": 10, "Pa 6d": 7, "Pu 6d": 5, "As 4p": 2, "the rest": 1}, "states_at_the_fermi_level_per_eV_per_atom_of_its_element": {"Sr 4d": 0.23, "Pa 6d": 0.25, "Pa 5f": 2.29, "Pu 6d": 0.35, "Pu 5f": 0.74, "As 4s": 0.001, "As 4p": 0.024}}, "structure": {"cell": {"a": 7.372, "b": 12.774, "c": 7.499, "beta": 109.15}, "sites": [["Sr", "2a", 0, 0, 0], ["Sr", "4g", 0, 0.3355, 0], ["Pa", "4h", 0, 0.167, 0.5], ["Pu", "2d", 0, 0.5, 0.5], ["As", "4i", 0.2301, 0, 0.7205], ["As", "8j", 0.2449, 0.3285, 0.7204]], "relaxed_in": "r²SCAN+rVV10", "starting_structure": "a calculated one from the Alexandria database"}, "ground_state": {"method": "r²SCAN+rVV10", "program": "our DFT code", "energy_above_hull_meV_per_atom": 11, "magnetic_order": "ferromagnetic"}, "notes_on_the_results": {"notes": ["Part of Pa 6d lies far down, among the s bands, which pull its lower mark down to −10.5 eV, and can pull its centre too, which comes out at −3.69 eV, so neither is given as a value.", "Part of Pu 6d lies far down, among the s bands, which pull its lower mark down to −10.5 eV, and can pull its centre too, which comes out at −3.78 eV, so neither is given as a value.", "Within 1.5 eV of the Fermi level the density of states, per eV and atom and averaged over about 0.1 eV, is highest (3.33) at +0.70 eV. It stays above half of that from +0.48 to +1.08 eV. Unaveraged, it is under 0.002, as in a gap or a very light band, from about −0.62 to −0.27 eV.", "The remaining notes are on the crystal's structure and ground state.", "The ground state's moments on protactinium and plutonium are the spins alone, without the orbital moments that spin–orbit coupling brings. The real moments on protactinium and plutonium, and their order, may be quite different, and in many such metals they vanish.", "The ground state's Fermi level lies about 0.3 eV above a gap of about 0.3 eV, with 1 electron between them for every 12 atoms. DFT can miss strong correlation in the 5f bands of protactinium and plutonium, so the real states at the Fermi level may be quite different.", "Spin–orbit coupling takes the ground state's density of states at the Fermi level from 0.59 to 0.74 per eV per atom."]}, "run_times": {"this_property": ["Our DFT code, r²SCAN+rVV10 single point with density of states, 2 runs (12 atoms, 180 k-points, 1,210-point k-mesh for the density of states, spin-polarised): 5.9 to 6.4 min each on 16 vCPUs (Intel Xeon).", "Of these, the runs added for the analysis of the shells (methods run: r²SCAN+rVV10) used 95 vCPU-minutes.", "Of these, the runs added for the analysis of the Fermi level (methods run: r²SCAN+rVV10) used 1.7 vCPU-hours.", "A calculation may also rest on runs that weren't added for it."]}}